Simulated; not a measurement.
{"formula": "Li2TlNp3Se6", "space_group": "C2/m", "property": "orbital make-up of the electronic states", "method": {"name": "r²SCAN+rVV10, with Löwdin's projections of the states", "program": "our DFT code", "known_error": "In our tests on 61 crystals, our DFT code and VASP agreed within 0.05 eV on a centre and 1 point on a share nine times in ten, but another choice of orbitals often changes a share by 10 to 60% of itself, and typically moves a centre by 0.1 eV, or by 0.3 for an early metal's d and 0.7 for a metal's p."}, "notes": ["Our DFT code projects the states on free atoms' orbitals, made orthogonal by Löwdin's method, and our own script averages over energy, so counts and shares are approximate.", "A shell's centre is the mean energy of the middle 80% of its filled states, over all its element's atoms, and its marks are the means around their 10% and 90% points. Its count includes its share of the bonds, so a formally empty shell has one too.", "Energies are from the valence-band top, and states are counted down to −12 eV, or −17 for Tl 6s, Tl 6p, Np 6d and Se 4p. A shell may have gaps between its marks, so its centre is a mean and needn't be a level. Weight in a distant band can pull a mark far out, and the centre too.", "In reality the 5f states of Np are much changed by spin–orbit coupling and by correlation, which are left out, so their figures are only a rough guide.", "The shares of the highest filled and the lowest empty state are means over any states that are degenerate with them. Those within 0.3 eV can differ, since a flatter band nearby can outweigh that state.", "The rest of the states lies in shells that aren't named, such as most elements' outer s, or in no orbital, as between the atoms. Most metals' empty p shells aren't projected on, so their neighbours' counts and shares take in part of that weight.", "The d shell of Np is wide enough to take in part of the neighbours' states, so its weight in the filled states can be too high.", "These states are calculated without spin–orbit coupling, which would split Se 4p and Tl 6p, and could mix or swap the make-up of the band edges.", "The remaining notes are on the crystal's structure and ground state.", "A partly filled 5f shell has several states in r²SCAN, and a calculation can end in one that is up to 0.1 eV per atom above the lowest, with another gap and another ranking of the magnetic orders.", "The ground state's moments on neptunium are the spins alone, without the orbital moments that spin–orbit coupling brings. The real moments on neptunium, and their order, may be quite different, or they may vanish.", "r²SCAN puts the filled 5f levels of neptunium too high and the empty ones too low, so the real gap may be much wider than r²SCAN's.", "The ground state's band edges weren't searched for again with spin–orbit coupling, so its gap with that may be too wide. The ground state's two gaps alone don't show whether spin–orbit coupling has inverted the bands.", "With spin–orbit coupling a gap in r²SCAN+rVV10 is usually too narrow, unless the bands are inverted, so it needn't be nearer the real one than the gap without.", "r²SCAN+rVV10 can choose the wrong magnetic order, or give one to a crystal that really has none."], "values": {"filled_shells": {"Tl 6s": {"electrons_per_atom": 1.9, "centre_eV": -4.6, "lower_mark_eV": -6.5, "upper_mark_eV": -1.2}, "Tl 6p": {"electrons_per_atom": 1.1, "centre_eV": null, "lower_mark_eV": null, "upper_mark_eV": -2.4}, "Np 6d": {"electrons_per_atom": 1.9, "centre_eV": null, "lower_mark_eV": null, "upper_mark_eV": -1.8}, "Np 5f": {"electrons_per_atom": 4.2, "centre_eV": -0.8, "lower_mark_eV": -2.0, "upper_mark_eV": -0.4}, "Se 4p": {"electrons_per_atom": 4.6, "centre_eV": -3.08, "lower_mark_eV": -4.3, "upper_mark_eV": -2.0}}, "shares_within_0.3_eV_of_the_valence_band_top_percent": {"Np 5f": 74, "Se 4p": 19, "Np 6d": 4, "Tl 6p": 1, "Tl 6s": 1, "the rest": 1}, "shares_within_0.3_eV_of_the_conduction_band_bottom_percent": {"Np 6d": 46, "Np 5f": 39, "Se 4p": 7, "Tl 6p": 1, "the rest": 6}, "shares_of_the_highest_filled_state_percent": {"Np 5f": 72, "Se 4p": 24, "Tl 6p": 2, "Np 6d": 1, "the rest": 1}, "shares_of_the_lowest_empty_state_percent": {"Np 6d": 80, "Se 4p": 11, "the rest": 9}}, "structure": {"cell": {"a": 18.665, "b": 4.225, "c": 8.453, "beta": 103.38}, "sites": [["Li", "4i", 0.3192, 0, 0.6478], ["Tl", "2a", 0, 0, 0], ["Np", "2c", 0, 0, 0.5], ["Np", "4i", 0.3326, 0, 0.1695], ["Se", "4i", 0.166, 0, 0.5805], ["Se", "4i", 0.1734, 0, 0.0815], ["Se", "4i", 0.4936, 0, 0.2679]], "relaxed_in": "r²SCAN+rVV10", "starting_structure": "a calculated one from the Alexandria database"}, "ground_state": {"method": "r²SCAN+rVV10", "program": "our DFT code", "energy_above_hull_meV_per_atom": null, "magnetic_order": "antiferromagnetic", "kind_of_order_is_decided_in_this_method": false}, "notes_on_the_results": {"notes": ["Part of Tl 6p lies far down, among the s bands, which pull its lower mark down to −13.1 eV, and can pull its centre too, which comes out at −5.05 eV, so neither is given as a value.", "Part of Np 6d lies far down, among the s bands, which pull its lower mark down to −13.0 eV, and can pull its centre too, which comes out at −4.40 eV, so neither is given as a value.", "The remaining notes are on the crystal's structure and ground state.", "A run with spin–orbit coupling can settle in several states, so it was started both afresh and from the saved density of a run without the coupling. The start from the density gives the values with the coupling, since it ended 56 meV per Np atom below the fresh start, which had a gap of 0.24 eV. These starts can't rule out a still lower state. Each run that read the density was on our DFT code, and its time includes a repeat of the run that saved it."]}, "run_times": {"this_property": ["Our DFT code, r²SCAN+rVV10 single point with density of states, with its SCF unconverged (24 atoms, 7×7×7 k-mesh, 14×14×14 k-mesh for the density of states, spin-polarised): 11 min on 16 vCPUs (AMD EPYC).", "Our DFT code, r²SCAN+rVV10 single point with density of states (24 atoms, 7×7×7 k-mesh, 14×14×14 k-mesh for the density of states, spin-polarised): 49 min on 32 vCPUs (Intel Xeon).", "Together these used 29 vCPU-hours."]}}